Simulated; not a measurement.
{"material": "amorphous SiO₂/largely crystalline HfO₂ with an oxide layer of 75% Zr and 25% Ca", "family": "dipole layers between amorphous silica and largely crystalline hafnia", "design": {"dopant": "Zr", "codopant": "Ca", "share": 25}, "added_cations_1e14_per_cm2": {"Ca": 1.81, "Zr": 5.44}, "method": "Learned potentials made this structure. NEP89 quenched the two films, and PET-MAD relaxed them, and then, with every mass set to 25 u, melted the middle of the stack at 5000 K, held it at 3200 K for 4.5 ps, cooled it to 1400 K in 9 ps and then to 100 K, and relaxed it. r²SCAN at 500 eV (PAW, Γ point, dipole correction) then relaxed it for up to 12 steps, towards 0.12 eV/Å. Atoms tagged 0 stayed where the potentials put them, and those tagged 2 moved as one body. The undoped stacks' and crystalline oxides' values were calculated beforehand in the DFT code, with the same PAW files. A threshold shift is the vacuum step of a blank, which is the same stack with a layer of HfO₂, less this stack's.", "check_against_measurements": "This method missed its check: for six elements, differences between mean shifts were 0.32 V off, where 0.25 was allowed and predicting no change gives 0.44. That supports a large change's direction, and not its size. The other quantities are unchecked. No measured shift was compared for Ca. No measured shift was compared for Zr.", "limits": "There is no silicon channel, gate metal or fixed charge, and the layer was put at the interface by hand. The potentials have no explicit long-range electrostatics. PET-MAD's energies favour large dipoles more than r²SCAN's do, so it probably exaggerates differences between layers. The slab's free faces can set its gap. The melt's height is fixed by an assumed volume for each oxide, which the added thickness mostly repeats.", "note": "This is one small glass. Its step scatters from glass to glass by 0.6 to 1.2 V, depending on the layer, so only the mean of many is a prediction. A state's shares are as the DFT code divides it among the atoms, and another division would give other shares.", "zero_of_the_shifts": "The blank only adds HfO₂ to HfO₂, which should shift nothing, yet its vacuum step lies 0.26 ± 0.05 V from that of the stack with no layer, for an unknown cause. So the zero of these shifts is unsure by about that much, and those from the blank were mostly more negative than the measured ones.", "threshold_shift_of_all_cells_V": {"mean": -0.308, "standard_error": 0.065, "cells": 126, "mean_from_the_stack_with_no_layer": -0.053}, "r2SCAN": {"vacuum_step_hafnia_less_silica_eV": -0.984, "slab_gap_eV": 3.978, "highest_filled_state_shares": {"Si": 0.0, "O": 0.94, "Hf": 0.05, "Ca": 0.0, "Zr": 0.0}, "lowest_empty_state_shares": {"Si": 0.02, "O": 0.35, "Hf": 0.08, "Ca": 0.01, "Zr": 0.55}, "threshold_shift_V": -1.158, "largest_force_left_eV_per_angstrom": 0.099, "dopants": {"Ca": {"effective_coordination_number": 3.86, "oxygen_bond_angstrom": 2.298, "share_of_its_oxygens_on_Si": 0.38, "share_of_its_oxygens_on_Hf": 0.62}, "Zr": {"effective_coordination_number": 5.56, "oxygen_bond_angstrom": 2.084, "share_of_its_oxygens_on_Si": 0.5, "share_of_its_oxygens_on_Hf": 0.5}}, "Si_O_Si_bridges": 40, "oxygens_on_one_Si": 16, "O_O_bonds": 0}, "structure_from_the_learned_potentials": {"cell_angstrom": [10.5, 10.5, 29.0], "elements": "Si Si O O O Si O Si Si O O Si O O Si O O O O O O Si O O Si Si Si Si O O O Si O O O O Si O Si O O O O O Si O O O Si O O Si O Si O O Si O O O Si O Si O O O O O Si O Si O Hf O Hf O O O O O O O O O Hf Hf Hf Hf O O O O O O O Hf Hf Hf O O O O O Hf Hf O O O O Hf O Hf O O O Hf O Hf Hf O Hf O O Hf O O O O Hf Hf Hf O Hf O O O O O Hf O Hf O O O Ca Zr O O O O Ca Zr O Zr O O O O O O O O Zr O Zr Zr", "tags": "1101001110111000010010110100001001100010000000110111110001011111001110111111111111212121212221121122212222212222121221221212122121211121211112221111111111111111111111", "positions_angstrom": [[7.986, 3.618, 10.625], [5.625, 7.487, 9.586], [6.332, 1.3, 5.248], [3.172, 2.633, 15.658], [5.314, 8.679, 8.455], [4.929, 1.329, 6.102], [8.243, 9.592, 11.862], [6.038, 1.768, 12.014], [0.832, 8.174, 11.824], [9.841, 3.925, 6.975], [4.659, 2.418, 11.379], [7.68, 6.21, 12.139], [1.46, 2.992, 11.565], [1.359, 10.039, 5.494], [8.41, 9.022, 7.442], [3.289, 8.158, 5.675], [5.456, 6.79, 6.471], [7.225, 4.84, 11.384], [3.045, 9.826, 7.688], [9.927, 9.384, 7.013], [4.424, 6.454, 10.03], [8.284, 3.799, 7.437], [2.867, 2.29, 9.614], [0.547, 9.108, 13.12], [10.483, 0.13, 6.14], [10.452, 5.734, 13.342], [7.74, 1.018, 6.022], [6.879, 6.454, 7.166], [4.402, 2.863, 6.182], [0.426, 1.409, 7.01], [2.368, 8.294, 11.331], [3.821, 6.833, 6.454], [3.861, 0.31, 5.411], [5.306, 0.511, 15.216], [0.316, 4.15, 13.437], [8.003, 7.577, 6.837], [0.567, 2.962, 7.401], [3.082, 6.84, 7.932], [1.729, 3.391, 10.012], [7.867, 2.301, 7.009], [8.279, 9.181, 9.034], [9.19, 0.723, 5.269], [6.716, 6.516, 8.785], [3.444, 5.372, 5.827], [4.472, 10.071, 8.461], [1.948, 3.514, 6.827], [8.21, 7.187, 10.948], [4.234, 0.092, 9.965], [2.856, 9.693, 6.057], [2.356, 4.911, 16.561], [7.644, 0.522, 14.245], [3.347, 5.729, 9.098], [5.684, 8.375, 10.946], [6.496, 1.558, 14.844], [8.104, 3.951, 9.028], [0.556, 2.949, 9.019], [3.469, 4.04, 6.777], [0.592, 6.581, 12.131], [7.447, 10.14, 6.804], [8.841, 5.826, 13.204], [0.033, 2.925, 12.415], [2.936, 0.59, 11.97], [3.564, 3.878, 16.591], [9.435, 3.385, 11.317], [3.98, 4.497, 8.282], [5.157, 0.792, 7.635], [2.139, 4.971, 9.901], [10.357, 8.63, 10.592], [3.565, 1.398, 10.74], [7.414, 4.981, 6.741], [8.733, 8.707, 10.584], [4.094, 5.298, 13.427], [7.711, 1.726, 19.572], [0.448, 6.297, 14.733], [6.438, 9.62, 18.708], [8.314, 5.62, 17.599], [9.671, 8.082, 19.716], [9.699, 2.62, 20.054], [9.533, 5.494, 20.013], [8.48, 8.531, 14.294], [6.057, 5.548, 18.905], [2.432, 8.312, 20.132], [2.669, 9.754, 23.744], [6.018, 3.098, 20.149], [2.667, 3.069, 22.218], [9.835, 9.262, 17.841], [6.166, 8.318, 22.224], [9.73, 4.231, 18.497], [4.417, 6.915, 21.738], [2.847, 3.048, 20.153], [9.668, 9.75, 23.748], [7.916, 9.437, 21.931], [2.666, 1.693, 23.69], [0.75, 0.088, 18.565], [7.745, 8.214, 17.81], [4.419, 0.404, 23.315], [5.028, 6.349, 14.655], [6.672, 4.369, 17.041], [2.667, 6.944, 23.693], [0.917, 9.437, 21.928], [0.92, 6.916, 21.737], [5.973, 1.135, 18.133], [0.917, 4.187, 21.925], [6.167, 3.07, 22.218], [7.918, 0.403, 23.316], [2.665, 4.502, 23.744], [7.916, 6.917, 21.737], [1.29, 8.083, 17.936], [4.416, 1.666, 21.734], [7.918, 5.653, 23.317], [0.92, 1.665, 21.732], [9.667, 3.069, 22.218], [4.274, 3.486, 18.08], [6.168, 4.498, 23.747], [6.144, 0.34, 20.331], [4.417, 5.653, 23.319], [7.918, 1.665, 21.733], [7.88, 6.753, 19.45], [0.918, 5.653, 23.316], [9.668, 6.94, 23.691], [2.685, 9.434, 18.489], [4.418, 4.188, 21.93], [2.748, 5.777, 19.506], [9.667, 8.319, 22.222], [6.949, 5.662, 15.465], [4.42, 9.44, 21.927], [9.667, 1.689, 23.686], [9.899, 7.778, 16.487], [2.668, 8.32, 22.221], [4.68, 1.655, 19.569], [0.918, 0.404, 23.314], [4.646, 9.122, 17.855], [4.342, 4.802, 19.739], [2.634, 10.072, 16.475], [6.167, 9.747, 23.752], [6.458, 8.132, 20.07], [9.668, 4.5, 23.745], [6.867, 2.703, 15.887], [1.156, 1.8, 19.596], [0.74, 2.864, 17.991], [0.975, 6.795, 19.614], [6.168, 1.688, 23.685], [7.918, 4.188, 21.928], [6.164, 6.939, 23.693], [3.585, 3.242, 13.452], [1.46, 6.655, 16.346], [3.442, 7.36, 15.69], [0.488, 5.714, 17.945], [4.549, 8.741, 13.615], [6.539, 6.947, 13.044], [1.32, 1.396, 16.279], [9.656, 10.243, 14.035], [10.318, 1.571, 13.236], [8.039, 7.311, 15.914], [6.009, 2.44, 13.498], [4.837, 4.771, 16.061], [7.188, 2.239, 10.986], [5.776, 0.189, 12.208], [6.198, 8.264, 15.439], [10.076, 10.43, 15.963], [8.389, 0.065, 18.69], [2.962, 0.655, 19.436], [3.976, 9.271, 11.798], [7.976, 3.193, 18.207], [6.746, 9.117, 13.332], [4.322, 9.33, 15.733]]}, "structure_after_r2SCAN": {"cell_angstrom": [10.5, 10.5, 29.0], "elements": "Si Si O O O Si O Si Si O O Si O O Si O O O O O O Si O O Si Si Si Si O O O Si O O O O Si O Si O O O O O Si O O O Si O O Si O Si O O Si O O O Si O Si O O O O O Si O Si O Hf O Hf O O O O O O O O O Hf Hf Hf Hf O O O O O O O Hf Hf Hf O O O O O Hf Hf O O O O Hf O Hf O O O Hf O Hf Hf O Hf O O Hf O O O O Hf Hf Hf O Hf O O O O O Hf O Hf O O O Ca Zr O O O O Ca Zr O Zr O O O O O O O O Zr O Zr Zr", "tags": "1101001110111000010010110100001001100010000000110111110001011111001110111111111111212121212221121122212222212222121221221212122121211121211112221111111111111111111111", "positions_angstrom": [[8.135, 3.736, 10.643], [5.638, 7.492, 9.58], [6.332, 1.3, 5.248], [3.586, 2.925, 15.567], [5.314, 8.679, 8.455], [4.929, 1.329, 6.102], [8.377, 9.661, 11.775], [6.182, 1.898, 11.956], [1.04, 8.412, 11.683], [9.841, 3.925, 6.975], [4.811, 2.526, 11.283], [7.961, 6.357, 12.125], [1.606, 3.02, 11.514], [1.359, 10.039, 5.494], [8.41, 9.022, 7.442], [3.289, 8.158, 5.675], [5.456, 6.79, 6.471], [7.428, 4.97, 11.44], [3.045, 9.826, 7.688], [9.927, 9.384, 7.013], [4.447, 6.449, 10.028], [8.284, 3.799, 7.437], [2.934, 2.298, 9.57], [0.792, 9.356, 12.981], [10.483, 0.13, 6.14], [10.767, 5.988, 13.265], [7.74, 1.018, 6.022], [6.879, 6.454, 7.166], [4.402, 2.863, 6.182], [0.426, 1.409, 7.01], [2.577, 8.503, 11.192], [3.821, 6.833, 6.454], [3.861, 0.31, 5.411], [5.712, 0.725, 15.172], [0.644, 4.406, 13.328], [8.003, 7.577, 6.837], [0.567, 2.962, 7.401], [3.082, 6.84, 7.932], [1.784, 3.391, 9.951], [7.867, 2.301, 7.009], [8.279, 9.181, 9.034], [9.19, 0.723, 5.269], [6.716, 6.516, 8.785], [3.444, 5.372, 5.827], [4.472, 10.071, 8.461], [1.948, 3.514, 6.827], [8.48, 7.237, 10.867], [4.324, 0.148, 9.959], [2.856, 9.693, 6.057], [2.78, 5.204, 16.446], [7.979, 0.796, 14.116], [3.363, 5.742, 9.094], [5.774, 8.386, 10.916], [6.834, 1.821, 14.749], [8.104, 3.951, 9.028], [0.556, 2.949, 9.019], [3.469, 4.04, 6.777], [0.82, 6.821, 12.006], [7.447, 10.14, 6.804], [9.149, 6.028, 13.183], [0.235, 3.138, 12.408], [3.151, 0.702, 12.02], [3.985, 4.175, 16.497], [9.602, 3.553, 11.325], [3.98, 4.497, 8.282], [5.157, 0.792, 7.635], [2.139, 4.985, 9.861], [10.522, 8.834, 10.473], [3.681, 1.478, 10.728], [7.414, 4.981, 6.741], [8.893, 8.782, 10.52], [4.42, 5.636, 13.356], [8.194, 2.053, 19.453], [0.86, 6.557, 14.614], [6.901, 9.962, 18.597], [8.764, 5.935, 17.511], [10.139, 8.405, 19.623], [10.18, 2.977, 19.942], [9.999, 5.812, 19.921], [8.816, 8.807, 14.262], [6.517, 5.88, 18.787], [2.899, 8.654, 20.026], [3.163, 10.112, 23.63], [6.505, 3.444, 20.029], [3.161, 3.428, 22.104], [10.293, 9.565, 17.753], [6.661, 8.677, 22.11], [10.185, 4.56, 18.398], [4.911, 7.274, 21.624], [3.338, 3.408, 20.033], [10.163, 10.108, 23.634], [8.411, 9.796, 21.817], [3.161, 2.052, 23.576], [1.199, 0.423, 18.49], [8.218, 8.544, 17.726], [4.913, 0.763, 23.201], [5.399, 6.635, 14.588], [7.096, 4.644, 16.946], [3.162, 7.302, 23.579], [1.412, 9.795, 21.814], [1.414, 7.275, 21.623], [6.462, 1.475, 18.028], [1.411, 4.546, 21.811], [6.662, 3.429, 22.104], [8.413, 0.761, 23.202], [3.159, 4.86, 23.63], [8.41, 7.276, 21.623], [1.728, 8.411, 17.84], [4.91, 2.025, 21.62], [8.412, 6.012, 23.203], [1.414, 2.024, 21.618], [10.162, 3.428, 22.104], [4.757, 3.815, 17.963], [6.663, 4.857, 23.633], [6.629, 0.682, 20.22], [4.911, 6.012, 23.205], [8.413, 2.024, 21.619], [8.354, 7.09, 19.364], [1.412, 6.011, 23.202], [10.162, 7.299, 23.577], [3.114, 9.785, 18.412], [4.912, 4.546, 21.816], [3.227, 6.129, 19.392], [10.162, 8.678, 22.108], [7.367, 5.935, 15.398], [4.915, 9.798, 21.813], [10.162, 2.048, 23.572], [10.341, 8.074, 16.38], [3.163, 8.678, 22.107], [5.162, 1.999, 19.467], [1.413, 0.763, 23.2], [5.071, 9.475, 17.792], [4.813, 5.151, 19.64], [3.025, 10.383, 16.386], [6.661, 10.106, 23.638], [6.944, 8.479, 19.965], [10.162, 4.858, 23.631], [7.256, 2.993, 15.737], [1.644, 2.15, 19.483], [1.204, 3.186, 17.874], [1.452, 7.129, 19.517], [6.663, 2.046, 23.571], [8.412, 4.546, 21.814], [6.659, 7.297, 23.579], [3.888, 3.595, 13.373], [1.865, 6.954, 16.249], [3.825, 7.632, 15.684], [0.954, 6.034, 17.866], [4.879, 8.879, 13.622], [6.878, 7.183, 13.012], [1.717, 1.718, 16.163], [9.987, 10.483, 14.03], [10.555, 1.844, 13.32], [8.45, 7.57, 15.877], [6.193, 2.623, 13.415], [5.258, 5.036, 15.932], [7.374, 2.343, 10.985], [5.965, 0.32, 12.168], [6.574, 8.499, 15.424], [10.481, 10.724, 15.919], [8.857, 0.385, 18.589], [3.435, 1.016, 19.319], [4.199, 9.381, 11.824], [8.462, 3.488, 18.05], [7.05, 9.358, 13.336], [4.695, 9.576, 15.703]]}, "run_times": ["melt and quench of 2 cells with the learned potential PET-MAD, 64 runs (166 atoms): 1,982 to 6,646 s each on 4 vCPUs (AMD EPYC, Intel Xeon).", "r²SCAN relaxation, 126 runs (166 atoms): 110 to 870 s each on 16 vCPUs (AMD EPYC, Intel Xeon).", "HSE06 single point, 4 runs (166 atoms): 451 to 991 s each on 16 vCPUs (AMD EPYC, Intel Xeon)."]}